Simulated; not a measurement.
{"series": "on bare Ru(0001): a precursor of Al dissociates at its bond to Me", "what_changes": "the rest of the precursor", "about": "These values are gathered from the members' own records, and the series may have further members that aren't given here. A pair of members is compared in the methods that have both. The methods disagree on it if two put it in opposite orders, each by more than any stated margin, and it's otherwise too close to tell if one is within that margin. Signs are counted likewise. A percentage is null where the mean size is within the margin. Agreement between methods doesn't show that they're right.", "quantities": [{"quantity": "the reaction energy, in eV", "methods_and_checks": ["Plane-wave PAW DFT on slabs in the DFT code, with no zero-point terms. A learned potential proposed the structures, r²SCAN+rVV10 converged them, and any other method is a single point on those. This sort of step missed our check against measurements. Against 10 barriers from the gas to the dissociation of H₂, CH₄ and NH₃ on elemental metals, derived from experiments, r²SCAN+rVV10 was off by 0.34 eV on average (55% of their mean size), and too low in 9. Of 24 differences over 0.3 eV between those cases, r²SCAN+rVV10 had the right sign in 24, and was off by 0.26 eV (35%) on average. Most of the references are for a rigid face, where ours relaxes. That of H₂ on Ru is on the way in from the gas, where ours is a later saddle. No precursor was checked. RPBE has no dispersion term, so can put a state that dispersion binds, as it does a large adsorbed molecule, far too high. The methods' agreement is therefore also counted without it."], "members": [{"member": "AlMe₂(OiPr) monomer", "r²SCAN+rVV10": -3.17, "rev-vdW-DF2": -2.72, "RPBE": -0.86}, {"member": "AlMe₃ monomer", "r²SCAN+rVV10": -2.61, "rev-vdW-DF2": -2.21, "RPBE": -0.77}], "agreement": {"margin": 0.03, "all methods but RPBE": {"on_each_member's_sign": {"agree": 2, "disagree": 0}, "on_each_pair's_order": {"agree": 1, "disagree": 0}}, "all methods": {"on_each_member's_sign": {"agree": 2, "disagree": 0}, "on_each_pair's_order": {"agree": 1, "disagree": 0}}, "rev-vdW-DF2 against r²SCAN+rVV10": {"on_each_member's_sign": {"agree": 2, "disagree": 0}, "on_each_pair's_order": {"agree": 1, "disagree": 0}, "mean_difference": 0.425, "mean_absolute_difference_as_percent_of_the_mean_size": 14.7, "mean_absolute_difference_in_changes_between_members_as_percent_of_their_mean_size": 8.9}, "RPBE against r²SCAN+rVV10": {"on_each_member's_sign": {"agree": 2, "disagree": 0}, "on_each_pair's_order": {"agree": 1, "disagree": 0}, "mean_difference": 2.08, "mean_absolute_difference_as_percent_of_the_mean_size": 71.8, "mean_absolute_difference_in_changes_between_members_as_percent_of_their_mean_size": 83.9}}}]}